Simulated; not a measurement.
{"formula": "MgPdSi2", "space_group": "P2_1/m", "property": "electric field gradients and quadrupole couplings", "method": {"name": "r²SCAN", "program": "our DFT code", "known_error": "In our tests on 74 crystals, 83 quadrupole couplings of various elements lay typically 10% from the measured ones, and within 25% four times in five, though small ones can be far off."}, "notes": ["The gradients are for atoms at rest. Vzz is the tensor's principal value of largest size. A coupling is the size of eQVzz/h, for the isotope's tabulated quadrupole moment Q (Stone, IAEA, INDC(NDS)-0833, 2021). A site's number counts its element's sites in the structure's order.", "The gradient at Pd is what is left of large parts that cancel. In our repeats of gradients over 0.3 × 10²¹ V/m² that passed our other checks, our DFT code's and VASP's sizes differed by over a quarter at 3 of 36 sites of Pd and 12 of 55 of Pt."], "caution": "Some of these results are doubtful; see the notes after them.", "structure": {"cell": {"a": 3.814, "b": 3.69, "c": 9.406, "beta": 96.35}, "sites": [["Mg", "2e", 0.1575, 0.25, 0.2127], ["Pd", "2e", 0.3, 0.25, 0.6767], ["Si", "2e", 0.4055, 0.25, 0.932], ["Si", "2e", 0.7509, 0.25, 0.5022]], "relaxed_in": "r²SCAN", "starting_structure": "a calculated one from the Alexandria database"}, "values": {"sites": {"Mg": {"Vzz_1e21_V_per_m2": 0.93, "asymmetry": 0.27, "Vzz_axis": "at 82° to its shortest bond (to Pd)", "isotope": "25Mg", "quadrupole_coupling_size_MHz": 4.47, "highest_NQR_line_MHz": 1.32}, "Pd": {"Vzz_1e21_V_per_m2": -9.3, "asymmetry": 0.11, "isotope": "105Pd", "quadrupole_coupling_size_MHz": 148, "highest_NQR_line_MHz": 44.4}, "Si1": {"Vzz_1e21_V_per_m2": 4.39, "asymmetry": 0.73}, "Si2": {"Vzz_1e21_V_per_m2": -2.46, "asymmetry": 0.05}}}, "ground_state": {"method": "r²SCAN", "program": "our DFT code", "energy_above_hull_meV_per_atom": 111, "magnetic_order": "none"}, "notes_on_the_results": {"notes": ["At Pd, Si1 and Si2, a coarser mesh of k-points may change the gradient by up to a quarter, or by 0.04 × 10²¹ V/m² where it is small."]}, "run_times": {"this_property": ["Our DFT code, r²SCAN single point with electric field gradients, 2 runs (8 atoms): 10 s (1,430 k-points) and 19 s (2,880 k-points) on 16 vCPUs (AMD EPYC)."]}}